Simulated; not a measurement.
{"formula": "SrCa2O3", "space_group": "P-3m1", "property": "point defect", "of": {"defect": "Ca vacancy"}, "method": {"name": "HSE06 supercell at one k-point, with the atoms held where r²SCAN left them after a search in PBEsol, and corrected for its size", "program": "VASP 6.6.1, with our DFT code for the band gap and the permittivities, and pydefect 0.10.1 for the correction", "known_error": "This sort of defect wasn't checked systematically, but donors' levels deeper than 0.1 eV were 0.3 eV from measured ones on average, and anion vacancies' 0.5 eV; it binds localised holes less deeply than our study in r²SCAN, by up to 2 eV in the widest gaps."}, "notes": ["Charges from +2 to −2 were calculated, in a supercell of 54 atoms whose images lie 10.4 Å apart. There, at one mean-value k-point, away from Γ, VASP relaxed 33 defect structures with PBEsol, and then, with r²SCAN, the best at each charge that the defect held. A relaxation stops, often at its first step in the second functional, once it is predicted to gain under 4 meV more in the first or 8 meV in the second, and that gain is counted. One that runs out of steps may have up to 50 meV left. The size correction (after Kumagai and Oba) uses a static permittivity of 15.2 to 15.3 by axis.", "At a charge of 0 or above, the vacancy's holes can bond the anions around it in many ways. So further starting structures brought those anions together, or moved one towards the empty site. The most promising new structures, if any, were also relaxed in r²SCAN, and count where it finds them clearly lower. A still lower one isn't ruled out.", "Only the nearest neighbours are listed, so longer bonds may be left out.", "The remaining notes are on the crystal's structure and ground state.", "The gap in r²SCAN is typically 20 to 30% too narrow, by our tests."], "caution": "Some of these results are doubtful; see the notes after them.", "values": {"host_band_gap_eV": 5.0, "stable_charges": [1, -1, -2], "further_charges_may_be_stable": true, "transition_levels": [{"charges": "+1/-1", "above_valence_band_eV": 0.53, "below_conduction_band_eV": 4.48}, {"charges": "-1/-2", "above_valence_band_eV": 0.91, "below_conduction_band_eV": 4.09}]}, "structure": {"cell": {"a": 3.474, "c": 8.536}, "sites": [["Sr", "1a", 0, 0, 0], ["Ca", "2d", "1/3", "2/3", 0.3401], ["O", "1b", 0, 0, 0.5], ["O", "2d", "1/3", "2/3", 0.8198]], "relaxed_in": "r²SCAN", "starting_structure": "a calculated one from the Open Quantum Materials Database"}, "ground_state": {"method": "r²SCAN", "program": "our DFT code", "energy_above_hull_meV_per_atom": 25, "magnetic_order": "none"}, "notes_on_the_results": {"notes": ["VASP then ran HSE06 on five of the defect's structures and on the perfect cell, with the atoms held. Those are the states that were stable in r²SCAN or might become so, and the hybrid hasn't tested any other charge. The valence-band top is the perfect cell's highest level, moved by r²SCAN's step from its k-point to the true top, and the gap of 5.0 eV is HSE06's by our DFT code.", "As the Fermi level rises through the gap, the defect's charge goes from +1 to −1, then −2. (+1/−1) lies 0.53 eV above the valence-band top and 4.48 eV below the conduction-band bottom. It takes more than one electron at once (negative U), and there the charge 0 lies 0.22 eV higher. (−1/−2) lies 0.91 eV above the valence-band top and 4.09 eV below the conduction-band bottom.", "Counting from the valence-band top, the study from r²SCAN's energies, in the same gap, has (+1/−1) unsettled at 0.25 eV; (−1/−2) at 1.45 eV. That study's energy at a charge of −1 isn't plain r²SCAN's, whose self-interaction tends to spread a carrier. The trapped hole's energy is taken from its orbital, as calculated in the same structure without that carrier. Not all of that study's levels are settled.", "At a charge of −2, its 6 nearest O (at first 2.43 Å away) move about 0.2 Å outwards. At a charge of −1, with one unpaired electron and 78% of the atoms' spin on one O, its 6 nearest O (at first 2.43 Å away) move about 0.2 Å outwards. At a charge of +1, with one unpaired electron and 68% of the atoms' spin on two O, one O atom nearby moves 2.2 Å, into the empty site, and then has 1 O at 1.44 Å.", "At a charge of +1, HSE06 leaves a force of 2.0 eV/Å, net of any in the perfect cell, on an atom, so that state might gain up to some tenths of an eV by relaxing. With self-interaction taken out, the study in r²SCAN traps a hole 1.45 eV from the valence-band top, at a charge of −1. Methods can differ by half an eV or more on such a carrier, even on one structure.", "The study in r²SCAN has these doubts, which the hybrid hasn't tested. With the Fermi level at the valence-band top, Sr on Ca's site and a distant vacancy of Sr together cost 0.8 eV less, so there this vacancy may turn into such a pair.", "HSE06 often makes so wide a gap too narrow, by a few tenths of an eV or, in the widest, by over 2 eV, so levels may lie further from one edge or both than is given, and one just inside the true gap may be missed."]}, "run_times": {"this_property": ["Our DFT code, r²SCAN single point (6 atoms, 144 k-points): 4 s on 4 vCPUs (AMD EPYC).", "Our DFT code, HSE06 single point with band energies (6 atoms, 81 k-points, bands at 1 k-point): 15 s on 16 vCPUs (AMD EPYC).", "Our DFT code, r²SCAN single point with band energies (6 atoms, 243 k-points, bands at 4 k-points): 5 s on 4 vCPUs (AMD EPYC).", "Our DFT code, r²SCAN DFPT Γ-point phonons, permittivity and Born charges with their ground state (6 atoms, 144 k-points, further k-points of its own for the field's response): 31 s on 4 vCPUs (AMD EPYC).", "pydefect, finite-size charge corrections, 38 runs: 2 to 3 s each on 4 vCPUs (AMD EPYC), summing to 1.7 min.", "Its runs, timed or not, include those on the perfect crystal, and the semilocal search for the defect's structures."]}}